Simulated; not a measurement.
{"formula": "Cu2AlBSe4", "space_group": "I-4", "property": "piezoelectric response", "method": {"name": "r²SCAN, from the Berry phases and stresses of strained cells, the Born charges and the vibrations at Γ, at 0 K", "program": "dft", "known_error": "In our tests of r²SCAN on three crystals like wurtzite, d₃₃ was 2 to 20% from the measured one, and a soft crystal's coefficients, or those whose electrons' and atoms' parts largely cancel, can be much further off."}, "notes": ["The coefficients are the independent ones of one domain, in Voigt's notation, with x along a and y in the plane of a and b. e is for a held strain, and d for a free crystal.", "The remaining notes are on the crystal's structure and ground state.", "r²SCAN puts Cu's and Ag's filled d levels too high, so such a compound's gap is typically 0.6 to 1.1 eV too narrow, and can close."], "values": {"largest_longitudinal_e_C_per_m2": 0.09, "largest_longitudinal_d_pC_per_N": 1.1, "largest_shear_d_pC_per_N": 3.8, "size_of_hydrostatic_d_pC_per_N": 0.0, "largest_longitudinal_g_mV_m_per_N": 13.2, "largest_thickness_coupling_k2_percent": 0.1, "largest_shear_thickness_coupling_k2_percent": 0.2, "largest_clamped_film_e31f_C_per_m2": 0.14, "largest_harvesting_figure_GPa": 0.2, "e_C_per_m2": {"e14": -0.04, "e15": -0.07, "e31": -0.09, "e36": 0.1}, "d_pC_per_N": {"d14": -0.8, "d15": -1.3, "d31": -1.6, "d36": 1.9}, "elastic_constants_GPa": {"C11": 117, "C12": 61.9, "C13": 67.4, "C33": 121, "C44": 52.5, "C66": 52.9, "C16": -0.6}}, "structure": {"cell": {"a": 5.424, "c": 10.442}, "sites": [["Cu", "2a", 0, 0, 0], ["Cu", "2c", 0, 0.5, 0.25], ["Al", "2b", 0, 0, 0.5], ["B", "2d", 0, 0.5, 0.75], ["Se", "8g", 0.222, 0.2754, 0.8645]], "relaxed_in": "r²SCAN", "starting_structure": "a calculated one from the Open Quantum Materials Database"}, "ground_state": {"method": "r²SCAN", "program": "dft", "energy_above_hull_meV_per_atom": 35, "magnetic_order": "none"}, "notes_on_the_results": {"notes": ["The longitudinal e is largest in size along (x, y, z) = (0.03, 0.82, 0.58), at +0.09 C/m². Of that, +0.02 comes from the electrons with the atoms held, and +0.07 from the atoms' shifts, to which the vibration at 353 cm⁻¹ (77% Al and 22% Se, by kinetic energy) gives +0.06.", "A plate's most nearly longitudinal thickness vibration has a coupling k² of up to 0.1%, with the plate's normal along (x, y, z) = (0.02, 0.84, 0.54). Along it, the static permittivity with the cell held is 9.5, and the stiffness against stretching is 140 GPa. A shear thickness vibration's k² is up to 0.2%, with the normal along (x, y, z) = (0.61, 0.52, 0.60). Its motion is along (x, y, z) = (−0.43, 0.84, −0.33), with an e of 0.09 C/m² in size and a stiffness at zero field of 37.7 GPa. The static permittivity along that normal is 9.5.", "In a film that its substrate holds in the plane, the transverse coefficient e₃₁,f, which is the charge on its faces for a stretch in the plane, is up to 0.14 C/m² in size, with the film's normal along (x, y, z) = (0.75, 0.00, 0.66). With that normal, e₃₁,f is +0.14 C/m² for a stretch along (x, y, z) = (0.39, 0.81, −0.44), against 0.00 for one across that. Of the +0.14, −0.07 comes from the electrons with the atoms held, and +0.21 from the atoms' shifts, to which the vibration at 353 cm⁻¹ (77% Al and 22% Se, by kinetic energy) gives +0.15. The harvesting figure e₃₁,f²/ε is up to 0.3 GPa, with the normal along (x, y, z) = (0.75, 0.00, 0.66), where the film's relative permittivity is 9.5.", "In size, the largest longitudinal d is 1.1 pC/N, along (x, y, z) = (0.82, 0.00, 0.58). The largest voltage coefficient g of a plate with electrodes on its faces, which is d over the free crystal's permittivity, both along its normal, is 13.2 mV m/N, along (x, y, z) = (0.82, 0.00, 0.58). The largest shear coefficient of any cut is 3.8 pC/N in size, with the field along c, and the shear in the plane normal to the field. The crystal isn't polar, so an equal pressure on all sides gives no polarisation."]}, "run_times": {"this_property": ["r²SCAN DFPT Γ-point phonons, permittivity and Born charges with their ground state (8 atoms, 5×5×5 k-mesh, further k-points of its own for the field's response): 35 s on 16 vCPUs (AMD EPYC).", "r²SCAN single point with Berry-phase polarisation, 5 runs (8 atoms, 6×6×6 k-mesh): 30 to 79 s each on 4 vCPUs (AMD EPYC), summing to 4.5 min.", "Together these used 27 vCPU-minutes."]}}